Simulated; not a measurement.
{"what": "The least recoil energy that knocks Cl off a surface, as in sputtering and in the ion step of plasma atomic layer etching", "surface": "bare Mo(110), then modified (added Cl: 3 in the cell, or 3.6 per nm²)", "kick": "It's given to the Cl atom, along the outward normal.", "series": "Other records change the material, its ending, the modifier, its coverage, the kicked atoms or the angle.", "method": "Born–Oppenheimer molecular dynamics in plane-wave PAW DFT, with r²SCAN in VASP, a cutoff of 400 eV and no dipole correction. It has a shifted 2×2 mesh, Gaussian smearing of 0.2 eV, whose free energy it follows, and the PAW files Cl and Mo.", "search": "The kicked atoms are given one common velocity, and the rest start still, at 0 K. Velocity Verlet moves them on VASP's forces, with no thermostat and a time step that keeps each move under about 0.1 Å. As bonds stretch, the electrons are solved again from spin-polarised starts, and a lower state is taken. A trial near the threshold then goes back to about where that state became the lower. The energy that it still gains is added to the outward motion of the kicked atoms and their ligands. A trial ends once the leading atom has turned back, or has come clear, with whatever it carries, by 2.5 Å more than the covalent radii's sum and at least 4 Å, or by 0.8 Å less once it's over the whole slab and pulled by under 0.2 eV/Å. One that does neither in 1.6 ps or 700 steps, or that nears the slab's next image, counts as not leaving. One that is clear counts as leaving if it has energy to spare. That is its kinetic energy along the normal, less the binding that remains and the numerical drift of the total energy, of which a hot molecule, or one with atoms that weren't kicked, is charged only its rise's share. The binding comes from the slab and the fragment calculated apart, each neutral and as it stands. Kicks are tried until one that takes it off and one that doesn't lie within 6%. That assumes that a stronger kick never does less, which can fail where the atom runs into others or can take them with it. Where that seemed likely, a weaker kick was tried too.", "limits": "This is one site and one direction, and counts only the first flight. What leaves is taken to be neutral, and the electrons stay in their lowest state that was found. Their total spin is free to change, which a real flight may be too quick for, and would then cost more. There are no vibrations, which would spread the threshold, and no spin–orbit coupling, which would lower it for a heavy open-shell atom. It isn't the ion energy at which sputtering begins, since an ion passes on only part of its energy, and that has to be turned outwards.", "check_against_measurements": "Three thresholds in r²SCAN were checked against electron-beam damage. A threshold's largest part is the energy to free an atom, which was checked by 24 elements' cohesive energies, without zero-point or spin–orbit terms. In r²SCAN those are a mean of 0.36 eV (6%) off, and the differences between elements 0.51 eV (25%), of which 94% have the right sign. The three thresholds meet the marks that were set beforehand, but those differences miss theirs, of 20%, so a comparison between elemental solids is rough. Its bonds to other elements weren't checked.", "slab": "Mo₆₀Cl₃, over 84 Å². The slab was cut from the bulk crystal, with 5 atomic layers. The lowest 2 are held at the bulk's places. The modified layer is the lowest, in r²SCAN+rVV10 in our DFT code, of those that learned potentials proposed after 7,718 trial structures. A plasma leaves a layer that is less ordered, and often thicker. Its lattice is r²SCAN+rVV10's, from our DFT code. Its free atoms were relaxed in r²SCAN in VASP, to a largest force of 0.04 eV/Å.", "threshold_in_r²SCAN": {"eV": 4.59, "between_eV": [4.488, 4.735], "found": "where the spare energy vanishes, by interpolation", "the_Cl_leaves_just_above_it_as": "Cl", "ratio_to_the_frozen_removal_energy": 1.03}, "the_kicked_atoms": {"about": "In r²SCAN, before the kick. Bonds are judged by distance, up to 1.25 times the covalent radii's sum, but none is counted between a compound's cations, and only one for an H on a non-metal. Bader's charges scatter by about 0.1 e between like atoms.", "kicked_mass_Da": 35.5, "depth_of_the_Cl_under_the_highest_atom_Å": 0.0, "bonds_to_the_rest_Å": {"Cl–Mo": [2.5, 2.58, 2.62]}, "Bader_charges_e": {"the_kicked_Cl": -0.62, "mean_of_the_atoms_that_hold_it": {"Mo": 0.13}}}, "frozen_removal_energy": {"about": "The energy to take the kicked atoms far away with every atom frozen, theirs and the slab's, as single points on the r²SCAN structure. The slab and the free atoms are each neutral, and each the lowest that a few starting spins led to. The other methods start from r²SCAN's electronic states, and only rVV10 has long-range dispersion. Nothing relaxes, so it's more than a desorption energy.", "eV": {"r²SCAN": 4.47, "r²SCAN+rVV10": 4.66, "PBEsol": 4.8, "RPBE": 3.97}, "the_methods": "agree that it costs energy", "spread_eV": 0.83, "spread_%_of_r²SCAN's": 18.6, "moments_in_r²SCAN_μB": {"free Cl": 1, "the slab that is left": 0.03}}, "trials_in_r²SCAN": [{"kick_eV": 4.488, "outcome": "Cl comes clear, but would fall back", "after_fs": 107, "steps_calculated": 36, "highest_rise_Å": 3.12, "kinetic_energy_along_the_normal_eV": 0.53, "binding_that_remains_eV": 0.64, "spare_eV": -0.1, "drift_of_the_total_energy_%_of_the_kick": -0.2}, {"kick_eV": 4.735, "outcome": "Cl leaves", "after_fs": 96, "steps_calculated": 35, "highest_rise_Å": 3.08, "kinetic_energy_along_the_normal_eV": 0.78, "binding_that_remains_eV": 0.66, "spare_eV": 0.15, "drift_of_the_total_energy_%_of_the_kick": -0.6}, {"kick_eV": 6.561, "outcome": "Cl leaves", "after_fs": 65, "steps_calculated": 34, "highest_rise_Å": 3.03, "kinetic_energy_along_the_normal_eV": 2.66, "binding_that_remains_eV": 0.67, "spare_eV": 2.01, "drift_of_the_total_energy_%_of_the_kick": -0.3}], "the_slowest_flight_that_left": {"about": "In r²SCAN, after the kick of 4.735 eV. The rise, the kinetic energy and the pull are along the normal, for the centre of mass of the kicked atoms with any ligands that hung on them, less any that have broken away. Their moment is that within the PAW spheres, which hold only part of it.", "columns": ["fs", "rise_Å", "kinetic_energy_eV", "the_cell's_potential_energy_eV", "pull_back_eV_per_Å", "moment_μB"], "rows": [[10.29, 0.51, 4.09, 0.62, 1.93, 0.0], [22.45, 1.04, 3.02, 1.67, 1.94, 0.0], [36.83, 1.57, 2.09, 2.56, 1.5, 0.0], [51.08, 2.02, 1.5, 3.13, 1.1, 0.0], [71.48, 2.55, 1.04, 3.59, 0.61, 0.0], [95.55, 3.08, 0.78, 3.85, 0.39, 0.0]], "hardest_pull_eV_per_Å": 2.06, "at_a_rise_of_Å": 0.69, "as_Cl_comes_clear": {"angle_from_the_normal_deg": 5, "kinetic_energy_of_its_sideways_motion_eV": 0.01, "kinetic_energy_of_the_slab_eV": 0.07, "largest_move_of_an_atom_of_the_slab_Å": 0.14}}, "least_energy_of_a_particle_that_could_give_the_kick": {"about": "By the kinematics of one elastic head-on collision, from the r²SCAN threshold. They hold only for one direct hit from behind the atom, as by an electron that has crossed a thin foil, and aren't thresholds for a plasma's ions.", "an_ion_eV": {"He": 12.6, "Ne": 4.96, "Ar": 4.61, "Kr": 5.49, "Xe": 6.86}, "an_electron_keV": 69.4}, "tests_of_the_method": {"The frozen removal energy in r²SCAN on a shifted 4×4 mesh": {"eV": 4.47, "difference_eV": 0.0, "difference_%": 0.0}}, "structure": {"about": "In Å, with atoms counted from 0.", "cell": [[10.428, 0.0, 0.0], [-3.792, 8.044, 0.0], [0.0, 0.0, 24.8]], "symbols": ["Mo", "Mo", "Mo", "Mo", "Mo", "Mo", "Mo", "Mo", "Mo", "Mo", "Mo", "Mo", "Mo", "Mo", "Mo", "Mo", "Mo", "Mo", "Mo", "Mo", "Mo", "Mo", "Mo", "Mo", "Mo", "Mo", "Mo", "Mo", "Mo", "Mo", "Mo", "Mo", "Mo", "Mo", "Mo", "Mo", "Cl", "Mo", "Mo", "Mo", "Mo", "Mo", "Mo", "Mo", "Mo", "Mo", "Mo", "Mo", "Mo", "Mo", "Mo", "Mo", "Mo", "Mo", "Mo", "Mo", "Mo", "Mo", "Mo", "Mo", "Mo", "Cl", "Cl"], "positions": [[-0.474, 4.692, 2.0], [0.0, 7.373, 2.0], [1.422, 0.67, 2.0], [1.896, 3.352, 2.0], [2.37, 6.033, 2.0], [4.266, 2.011, 2.0], [4.74, 4.692, 2.0], [5.214, 7.373, 2.0], [6.636, 0.67, 2.0], [7.11, 3.352, 2.0], [-2.844, 6.033, 2.0], [-0.948, 2.011, 2.0], [0.948, 5.362, 4.223], [5.214, 0.0, 4.223], [2.844, 1.341, 4.223], [3.318, 4.022, 4.223], [3.792, 6.703, 4.223], [5.688, 2.681, 4.223], [6.162, 5.362, 4.223], [0.0, 0.0, 4.223], [8.058, 1.341, 4.223], [-1.896, 4.022, 4.223], [-1.422, 6.703, 4.223], [0.474, 2.681, 4.223], [2.37, 6.029, 6.45], [6.638, 0.668, 6.447], [4.265, 2.008, 6.458], [4.74, 4.697, 6.45], [3.783, 6.706, 8.697], [8.062, 1.34, 8.681], [5.706, 2.68, 8.672], [6.163, 5.366, 8.704], [5.197, 7.427, 10.811], [-0.953, 2.038, 10.776], [7.141, 3.281, 10.836], [-2.892, 6.124, 10.857], [-3.953, 4.725, 12.768], [7.104, 3.357, 6.453], [11.378, -2.009, 6.444], [9.007, -0.67, 6.449], [9.477, 2.014, 6.448], [8.519, 4.04, 8.693], [12.806, -1.323, 8.671], [10.439, -0.014, 8.658], [10.908, 2.664, 8.7], [9.972, 4.687, 10.778], [3.8, -0.764, 10.766], [11.858, 0.598, 10.832], [1.882, 3.457, 10.854], [8.054, 8.712, 6.45], [12.33, 3.346, 6.447], [9.955, 4.692, 6.446], [10.426, 7.375, 6.441], [9.481, 9.391, 8.698], [13.727, 4.013, 8.692], [11.362, 5.338, 8.653], [11.864, 8.031, 8.699], [10.918, 9.978, 10.827], [4.777, 4.677, 10.787], [12.853, 5.966, 10.859], [2.769, 8.8, 10.863], [3.47, 7.341, 12.774], [2.551, 1.971, 12.751]], "held_atoms": [0, 1, 2, 3, 4, 5, 6, 7, 8, 9, 10, 11, 12, 13, 14, 15, 16, 17, 18, 19, 20, 21, 22, 23], "kicked_atoms": [61], "direction_of_the_kick": [0, 0, 1], "moves_of_over_0.2_Å_by_the_end_of_the_trial_at_4.735_eV": {"Cl 61": [-0.1, 0.09, 3.08]}}, "run_times": ["r²SCAN relaxation in VASP (63 atoms): 1,033 s on 32 vCPUs (Intel Xeon).", "single point in VASP (r²SCAN), 7 runs (62 to 63 atoms): 247 to 1,527 s each on 32 vCPUs (AMD EPYC, Intel Xeon).", "single points of a free atom or molecule in VASP, in several spin states (r²SCAN) (1 atoms): 31 s on 16 vCPUs (AMD EPYC).", "a leg of a r²SCAN trajectory in VASP, 3 runs (63 atoms): 2,836 to 3,507 s each on 32 vCPUs (AMD EPYC).", "single points in VASP (r²SCAN, r²SCAN+rVV10, PBEsol, RPBE), 2 runs (62 to 63 atoms): 210 to 351 s each on 32 vCPUs (AMD EPYC).", "single points of a free atom or molecule in VASP, in several spin states (r²SCAN, r²SCAN+rVV10, PBEsol, RPBE) (1 atoms): 41 s on 16 vCPUs (AMD EPYC).", "r²SCAN single point in VASP, with Bader's charges by critic2 (63 atoms): 159 s on 32 vCPUs (AMD EPYC)."]}